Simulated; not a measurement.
{"formula": "SrV2F12", "space_group": "P-4m2", "property": "one free layer's structure and bands, and the energy to peel it off the crystal", "method": {"name": "r²SCAN+rVV10, with HSE06 for the gap that is marked so", "program": "dft", "known_error": "In our tests its exfoliation energies lay within the wide scatter of measurements for three crystals and 35% under the one measurement for a fourth, the gaps of 11 monolayers were on average a fifth narrower than tunnelling spectra give on a substrate (which itself narrows them), and the ionisation energies of three dichalcogenides were within 0.15 eV of the usual values on a substrate, so that with the narrow gaps their affinities came out 0.4 to 0.6 eV too large, while wide-gap BN's ionisation energy was 1.5 eV too small. Those tests were all without HSE06."}, "notes": ["The layer's values leave out spin–orbit coupling.", "The shortest contact between the crystal's layers is F–F.", "The layer was relaxed with about 14 Å of vacuum between its images, keeping its symmetry, and wasn't tested for distortions or unstable vibrations. Its cell is converged to about 0.3% by its stress, with any steps made between relaxations in fixed cells.", "The space group and the ground state are the bulk crystal's, as are the sizes of the errors in the later notes, though their warnings about the method hold for the layer too.", "The remaining notes are on the crystal's structure and ground state.", "The gap of a halide in r²SCAN+rVV10 is typically 25 to 35% too narrow, by our tests."], "caution": "Some of these results are doubtful; see the notes after them.", "structure": {"free_layer": {"layer_group_in_its_standard_setting": "p-4m2", "cell": {"a": 5.224, "b": 5.224, "gamma": 90.0}, "columns": ["element", "x", "y", "height_Å"], "atoms": [["Sr", 0.0, 0.0, 0.0], ["V", 0.5, 0.0, -2.185], ["V", 0.0, 0.5, 2.185], ["F", 0.5, 0.0, -3.893], ["F", 0.2582, 0.2343, -1.985], ["F", 0.2582, 0.7657, -1.985], ["F", 0.7418, 0.2343, -1.985], ["F", 0.7418, 0.7657, -1.985], ["F", 0.5, 0.0, -0.267], ["F", 0.0, 0.5, 0.267], ["F", 0.2343, 0.2582, 1.985], ["F", 0.2343, 0.7418, 1.985], ["F", 0.7657, 0.2582, 1.985], ["F", 0.7657, 0.7418, 1.985], ["F", 0.0, 0.5, 3.893]], "relaxed_in": "r²SCAN+rVV10"}, "bulk_crystal": {"cell": {"a": 5.224, "c": 8.033}, "sites": [["Sr", "1a", 0, 0, 0], ["V", "2g", 0, 0.5, 0.2717], ["F", "2g", 0, 0.5, 0.033], ["F", "2g", 0, 0.5, 0.4843], ["F", "8l", 0.2343, 0.2582, 0.2469]], "relaxed_in": "r²SCAN+rVV10", "starting_structure": "a calculated one, made by putting other elements into a structure from the Materials Project or the Crystallography Open Database and relaxing it with the learned potential PET-OMat"}}, "values": {"exfoliation_energy_meV_per_Å2": 9.4, "exfoliation_energy_meV_per_atom": 17, "layer_band_gap_eV": 3.35, "layer_gap_is_direct": null, "layer_least_direct_gap_eV": 3.41, "layer_least_direct_gap_at": "Γ", "layer_band_gap_hse06_eV": 4.87, "layer_ionisation_energy_eV": 10.28, "layer_electron_affinity_eV": 6.93, "layer_magnetic_order": "none", "layer_thickness_between_outermost_nuclei_Å": 7.79, "layer_strain_when_freed_percent": 0.0, "layer_spacing_in_the_crystal_Å": 8.03, "shortest_contact_between_layers_Å": 2.9}, "ground_state": {"method": "r²SCAN+rVV10", "program": "dft", "energy_above_hull_meV_per_atom": 55, "magnetic_order": "none"}, "notes_on_the_results": {"notes": ["The layer's gap comes out indirect, with its valence top at M and its conduction bottom at Γ, but by under 0.1 eV, too little for the method to settle.", "In HSE06, by the DFT code, at the same positions and without spin–orbit coupling, the layer's gap is 4.87 eV, direct or nearly so. The crystal's gap in HSE06 is 4.83 eV.", "The remaining notes are on the crystal's structure and ground state.", "The crystal lies 55 meV per atom above another structure of this formula, one built by analogy with a form of MgCr₂F₁₂, in space group P-1."]}, "run_times": {"this_property": ["r²SCAN+rVV10 single point, 4 runs (15 atoms): from 11 s (25 k-points, cell with vacuum) to 27 s (100 k-points) on 4 vCPUs (AMD EPYC), summing to 71 s.", "r²SCAN+rVV10 relaxation in a fixed cell, 2 runs (15 atoms, 25 k-points, cell with vacuum): 8 s (5 steps) and 9 s (3 steps) on 16 vCPUs (AMD EPYC).", "r²SCAN+rVV10 single point with band energies, 2 runs (15 atoms, 25 k-points, cell with vacuum): 12 s (bands at 22 k-points) and 15 s (bands at 39 k-points) on 16 vCPUs (AMD EPYC).", "HSE06 single point with band energies (15 atoms, 16 k-points, bands at 4 k-points, cell with vacuum): 34 s on 16 vCPUs (AMD EPYC).", "HSE06 single point (15 atoms, 32 k-points): 10 s on 16 vCPUs (AMD EPYC).", "Together these used 28 vCPU-minutes."]}}